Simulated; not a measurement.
{"material": "amorphous SiO₂/largely crystalline HfO₂ with an oxide layer of 50% Ba and 50% In, at 3.6×10¹⁴ cations/cm²", "family": "thinner and thicker dipole layers between amorphous silica and largely crystalline hafnia", "design": {"dopant": "Ba", "codopant": "In", "share": 50, "cations": 4}, "added_cations_1e14_per_cm2": {"Ba": 1.81, "In": 1.81}, "method": "Learned potentials made this structure. NEP89 quenched the two films, and PET-MAD relaxed them, and then, with every mass set to 25 u, melted the middle of the stack at 5000 K, held it at 3200 K for 4.5 ps, cooled it to 1400 K in 9 ps and then to 100 K, and relaxed it. r²SCAN at 500 eV (PAW, Γ point, dipole correction) then relaxed it for up to 12 steps, towards 0.12 eV/Å. Atoms tagged 0 stayed where the potentials put them, and those tagged 2 moved as one body. The undoped stacks' and crystalline oxides' values were calculated beforehand in the DFT code, with the same PAW files. A threshold shift is the vacuum step of a blank, which is the same stack with a layer of HfO₂, less this stack's. The blank's layer has as many cations as this one. What HSE06 adds to the blank is taken from a blank with eight. No cell was tested for whether bonds still join the silica to the hafnia.", "check_against_measurements": "At this dose the method failed its check. With La, Al and Y, mean shifts from the blank were 0.165 V off, where predicting no shift gives 0.166, though the three came out in the measured order. From the stack with no layer, which wasn't the check's zero, they were 0.05 V off. The measured values were interpolated or scaled from other doses, and the other elements and quantities are unchecked at this one. No measured shift was compared for Ba. No measured shift was compared for In.", "limits": "There is no silicon channel, gate metal or fixed charge, and the layer was put at the interface by hand. The potentials have no explicit long-range electrostatics. PET-MAD's energies favour large dipoles more than r²SCAN's do, so it probably exaggerates differences between layers. The slab's free faces can set its gap. The melt's height is fixed by an assumed volume for each oxide, which the added thickness mostly repeats.", "note": "This is one small glass. Its step scatters from glass to glass by 0.6 to 1.2 V, depending on the layer, so only the mean of many is a prediction. A state's shares are as the DFT code divides it among the atoms, and another division would give other shares.", "zero_of_the_shifts": "The blank only adds HfO₂ to HfO₂, which should shift nothing, yet its vacuum step lies 0.21 ± 0.05 V from that of the stack with no layer, for an unknown cause. So the zero of these shifts is unsure by about that much, and those from the blank were mostly more negative than the measured ones.", "threshold_shift_of_all_cells_V": {"mean": -0.468, "standard_error": 0.082, "cells": 128, "mean_from_the_stack_with_no_layer": -0.255}, "r2SCAN": {"vacuum_step_hafnia_less_silica_eV": -0.958, "slab_gap_eV": 2.97, "highest_filled_state_shares": {"O": 0.95, "Si": 0.04, "Hf": 0.0, "In": 0.0, "Ba": 0.01}, "lowest_empty_state_shares": {"O": 0.53, "Si": 0.03, "Hf": 0.08, "In": 0.35, "Ba": 0.01}, "threshold_shift_V": -0.313, "largest_force_left_eV_per_angstrom": 0.083, "dopants": {"Ba": {"effective_coordination_number": 4.84, "oxygen_bond_angstrom": 2.678, "share_of_its_oxygens_on_Si": 0.6, "share_of_its_oxygens_on_Hf": 0.7}, "In": {"effective_coordination_number": 4.37, "oxygen_bond_angstrom": 2.097, "share_of_its_oxygens_on_Si": 0.56, "share_of_its_oxygens_on_Hf": 0.67}}, "Si_O_Si_bridges": 42, "oxygens_on_one_Si": 12, "O_O_bonds": 0}, "structure_from_the_learned_potentials": {"cell_angstrom": [10.5, 10.5, 28.0], "elements": "O Si O O O Si Si Si Si O O Si O O O O Si O O O O O O Si O Si O O O O O Si O O O O Si O O Si O O Si O Si Si O O O Si Si Si Si O Si Si O Si O O O Si Si O O O O O O O O O O Hf O O O Hf Hf Hf O O O Hf O O O O Hf Hf Hf Hf O Hf Hf O O O O O Hf Hf O O O Hf Hf Hf O O O O O O O Hf O O O O O O O Hf O O Hf Hf Hf O O Hf O O O O Hf O O O O O O Hf O In Ba O O In O Ba O", "tags": "100111011111110000011000110101110111101010111000010100011101000001110001222211122121211111112122112221212221222211121112211212122111221122112212111111111", "positions_angstrom": [[6.791, 0.374, 11.399], [4.524, 10.298, 5.853], [1.972, 4.996, 6.399], [3.114, 0.027, 9.674], [2.404, 2.091, 11.122], [5.585, 2.427, 13.877], [3.104, 3.962, 6.97], [1.93, 7.214, 11.311], [6.043, 9.442, 11.232], [1.178, 8.219, 10.27], [2.846, 5.962, 15.136], [3.547, 9.133, 12.819], [0.616, 0.444, 10.564], [7.362, 2.854, 10.417], [4.598, 0.019, 7.491], [3.506, 0.895, 5.19], [0.924, 6.164, 6.865], [7.426, 4.479, 6.246], [9.435, 8.549, 8.563], [2.344, 5.767, 10.617], [9.431, 9.38, 12.035], [1.912, 10.171, 6.795], [0.801, 6.593, 8.434], [9.848, 1.529, 6.198], [3.32, 7.832, 11.899], [10.033, 5.69, 15.218], [3.828, 8.836, 5.629], [9.114, 1.568, 11.876], [4.62, 3.964, 6.302], [2.648, 3.771, 13.063], [4.879, 6.254, 10.214], [10.39, 7.495, 9.451], [3.237, 8.404, 8.148], [7.03, 2.412, 13.102], [6.733, 7.976, 11.28], [5.265, 3.883, 14.47], [2.175, 0.508, 10.871], [7.57, 10.186, 7.447], [10.136, 5.067, 16.727], [2.565, 8.672, 6.673], [0.455, 10.346, 14.357], [9.697, 3.078, 6.604], [7.514, 1.799, 11.649], [5.082, 9.56, 12.561], [6.174, 6.432, 11.247], [2.15, 1.126, 6.073], [9.974, 0.565, 7.511], [9.91, 5.659, 6.481], [6.497, 2.114, 6.834], [3.711, 5.136, 9.934], [7.138, 0.727, 6.263], [9.646, 0.171, 11.145], [8.919, 4.444, 6.952], [8.658, 4.427, 8.571], [4.135, 9.626, 8.776], [7.328, 4.222, 9.51], [5.357, 9.361, 9.765], [3.465, 2.959, 11.957], [6.092, 4.233, 8.449], [2.501, 10.243, 12.272], [2.488, 2.455, 6.969], [8.942, 10.105, 8.329], [6.124, 3.7, 6.905], [1.508, 7.546, 6.191], [8.492, 1.073, 5.418], [7.25, 5.404, 10.587], [8.723, 0.186, 9.798], [9.67, 6.532, 10.456], [3.309, 4.565, 8.435], [6.03, 0.002, 5.317], [0.724, 1.404, 5.34], [8.625, 9.523, 19.082], [3.572, 2.716, 20.992], [5.322, 3.833, 21.273], [0.075, 5.243, 20.791], [5.315, 5.204, 22.742], [10.366, 0.598, 17.345], [6.966, 0.12, 18.625], [7.06, 5.079, 18.61], [7.075, 1.25, 22.383], [7.072, 10.493, 20.801], [1.164, 9.014, 16.71], [1.821, 10.454, 22.755], [5.451, 2.667, 17.223], [7.069, 7.967, 20.984], [6.027, 6.002, 12.8], [2.165, 6.241, 17.817], [1.897, 9.392, 19.205], [6.479, 5.518, 14.677], [3.68, 10.077, 18.573], [0.164, 5.465, 18.643], [1.295, 0.471, 15.974], [3.56, 5.244, 20.792], [2.342, 4.065, 14.982], [8.826, 3.832, 21.276], [8.819, 5.206, 22.743], [8.894, 4.317, 19.068], [5.427, 9.126, 19.155], [8.827, 10.454, 22.753], [5.322, 10.454, 22.756], [5.32, 9.084, 21.283], [3.515, 4.907, 18.566], [3.569, 10.492, 20.799], [8.503, 5.536, 14.63], [0.074, 2.717, 20.994], [3.566, 6.495, 22.377], [1.822, 3.834, 21.28], [0.04, 9.317, 18.414], [0.074, 10.494, 20.795], [0.068, 7.968, 20.987], [5.326, 2.397, 22.802], [1.814, 7.647, 22.806], [10.313, 7.343, 18.462], [5.352, 3.771, 19.044], [7.6, 6.807, 17.951], [3.573, 1.247, 22.383], [6.732, 4.262, 16.723], [5.087, 6.217, 18.481], [0.434, 4.625, 14.374], [1.825, 2.396, 22.81], [5.32, 7.644, 22.805], [1.732, 4.122, 19.172], [5.028, 1.116, 18.524], [7.067, 6.497, 22.372], [3.232, 0.466, 16.767], [7.065, 5.243, 20.787], [5.938, 7.727, 17.485], [8.82, 9.085, 21.279], [0.074, 1.245, 22.383], [7.315, 1.811, 17.709], [0.986, 6.958, 12.586], [2.336, 7.457, 16.266], [7.076, 2.718, 20.989], [8.816, 7.646, 22.804], [3.371, 9.008, 14.438], [0.141, 7.195, 15.179], [1.818, 9.085, 21.28], [3.568, 7.967, 20.993], [5.832, 7.065, 15.609], [5.53, 1.482, 15.225], [1.819, 5.205, 22.753], [8.823, 2.397, 22.81], [6.456, 9.67, 16.831], [0.068, 6.498, 22.376], [4.519, 1.987, 12.736], [0.054, 8.558, 13.527], [10.394, 4.595, 11.714], [3.702, 3.752, 16.881], [1.381, 2.442, 15.657], [4.776, 10.018, 15.607], [4.206, 3.891, 10.869], [9.179, 2.667, 16.227], [3.91, 8.488, 17.123]]}, "structure_after_r2SCAN": {"cell_angstrom": [10.5, 10.5, 28.0], "elements": "O Si O O O Si Si Si Si O O Si O O O O Si O O O O O O Si O Si O O O O O Si O O O O Si O O Si O O Si O Si Si O O O Si Si Si Si O Si Si O Si O O O Si Si O O O O O O O O O O Hf O O O Hf Hf Hf O O O Hf O O O O Hf Hf Hf Hf O Hf Hf O O O O O Hf Hf O O O Hf Hf Hf O O O O O O O Hf O O O O O O O Hf O O Hf Hf Hf O O Hf O O O O Hf O O O O O O Hf O In Ba O O In O Ba O", "tags": "100111011111110000011000110101110111101010111000010100011101000001110001222211122121211111112122112221212221222211121112211212122111221122112212111111111", "positions_angstrom": [[6.722, 0.411, 11.406], [4.524, 10.298, 5.853], [1.972, 4.996, 6.399], [3.042, 0.051, 9.562], [2.322, 2.152, 10.911], [5.387, 2.518, 13.758], [3.104, 3.962, 6.97], [1.918, 7.244, 11.244], [6.017, 9.46, 11.266], [1.145, 8.254, 10.228], [2.536, 6.025, 15.002], [3.481, 9.157, 12.715], [0.538, 0.431, 10.565], [7.333, 2.883, 10.41], [4.598, 0.019, 7.491], [3.506, 0.895, 5.19], [0.924, 6.164, 6.865], [7.426, 4.479, 6.246], [9.435, 8.549, 8.563], [2.326, 5.803, 10.556], [9.239, 9.37, 11.914], [1.912, 10.171, 6.795], [0.801, 6.593, 8.434], [9.848, 1.529, 6.198], [3.321, 7.892, 11.743], [9.769, 5.775, 15.031], [3.828, 8.836, 5.629], [9.026, 1.582, 11.892], [4.62, 3.964, 6.302], [2.406, 3.764, 12.915], [4.873, 6.3, 10.099], [10.376, 7.504, 9.436], [3.237, 8.404, 8.148], [6.876, 2.475, 13.065], [6.711, 7.999, 11.257], [5.002, 3.976, 14.289], [2.115, 0.548, 10.757], [7.57, 10.186, 7.447], [9.908, 5.135, 16.525], [2.565, 8.672, 6.673], [0.36, 10.424, 14.02], [9.697, 3.078, 6.604], [7.434, 1.839, 11.65], [5.054, 9.547, 12.604], [6.126, 6.466, 11.181], [2.15, 1.126, 6.073], [9.974, 0.565, 7.511], [9.91, 5.659, 6.481], [6.497, 2.114, 6.834], [3.702, 5.183, 9.899], [7.138, 0.727, 6.263], [9.551, 0.204, 11.122], [8.919, 4.444, 6.952], [8.658, 4.427, 8.571], [4.135, 9.626, 8.776], [7.319, 4.246, 9.506], [5.31, 9.397, 9.809], [3.319, 2.998, 11.847], [6.092, 4.233, 8.449], [2.535, 10.331, 12.147], [2.488, 2.455, 6.969], [8.942, 10.105, 8.329], [6.124, 3.7, 6.905], [1.508, 7.546, 6.191], [8.492, 1.073, 5.418], [7.228, 5.438, 10.565], [8.662, 0.254, 9.756], [9.648, 6.552, 10.44], [3.309, 4.565, 8.435], [6.03, 0.002, 5.317], [0.724, 1.404, 5.34], [8.258, 9.674, 18.858], [3.187, 2.884, 20.762], [4.937, 4.0, 21.043], [-0.31, 5.41, 20.561], [4.93, 5.371, 22.512], [9.963, 0.687, 17.023], [6.611, 0.285, 18.43], [6.697, 5.226, 18.406], [6.69, 1.417, 22.153], [6.687, 10.661, 20.571], [0.855, 9.153, 16.48], [1.436, 10.621, 22.525], [5.086, 2.796, 17.04], [6.684, 8.134, 20.754], [5.854, 6.041, 12.701], [1.84, 6.437, 17.636], [1.513, 9.576, 18.976], [6.205, 5.626, 14.613], [3.303, 10.216, 18.335], [-0.182, 5.633, 18.429], [0.981, 0.589, 15.715], [3.175, 5.411, 20.562], [2.054, 4.141, 14.826], [8.44, 3.999, 21.046], [8.433, 5.374, 22.513], [8.533, 4.482, 18.838], [5.058, 9.288, 18.939], [8.442, 10.622, 22.523], [4.937, 10.622, 22.526], [4.934, 9.252, 21.053], [3.15, 5.07, 18.352], [3.184, 10.66, 20.569], [8.216, 5.656, 14.538], [-0.311, 2.884, 20.764], [3.18, 6.662, 22.147], [1.437, 4.002, 21.05], [-0.331, 9.469, 18.159], [-0.312, 10.662, 20.565], [-0.317, 8.136, 20.757], [4.941, 2.564, 22.573], [1.429, 7.814, 22.576], [9.956, 7.5, 18.194], [4.971, 3.919, 18.83], [7.271, 6.938, 17.755], [3.188, 1.415, 22.153], [6.376, 4.414, 16.518], [4.741, 6.365, 18.272], [0.151, 4.73, 14.148], [1.44, 2.564, 22.58], [4.935, 7.812, 22.575], [1.374, 4.28, 18.949], [4.657, 1.251, 18.296], [6.682, 6.665, 22.142], [2.914, 0.594, 16.489], [6.68, 5.41, 20.557], [5.616, 7.877, 17.311], [8.435, 9.252, 21.049], [-0.311, 1.413, 22.153], [6.955, 2.004, 17.572], [1.007, 7.005, 12.535], [2.037, 7.599, 16.037], [6.691, 2.885, 20.759], [8.43, 7.814, 22.574], [3.156, 8.986, 14.297], [-0.106, 7.274, 15.011], [1.433, 9.252, 21.05], [3.182, 8.135, 20.763], [5.515, 7.218, 15.436], [5.276, 1.596, 15.109], [1.434, 5.372, 22.524], [8.438, 2.565, 22.58], [6.178, 9.809, 16.645], [-0.317, 6.666, 22.147], [4.35, 2.007, 12.624], [-0.083, 8.568, 13.343], [10.404, 4.542, 11.546], [3.335, 3.872, 16.676], [1.004, 2.567, 15.48], [4.512, 10.126, 15.416], [4.163, 3.959, 10.869], [8.821, 2.798, 16.059], [3.59, 8.63, 16.938]]}, "run_times": ["melt and quench of 2 cells with the learned potential PET-MAD, 64 runs (153 atoms): 2,117 to 4,718 s each on 4 vCPUs (AMD EPYC, Intel Xeon).", "r²SCAN relaxation, 128 runs (153 atoms): 93 to 873 s each on 16 vCPUs (AMD EPYC, Intel Xeon).", "HSE06 single point, 4 runs (153 atoms): 339 to 853 s each on 16 vCPUs (AMD EPYC, Intel Xeon)."]}